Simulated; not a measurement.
{"formula": "CsHSO4", "space_group": "P2_1/m", "property": "effective masses", "method": {"name": "r²SCAN without spin–orbit coupling or phonons, as the bare bands' conductivity masses, averaged over each edge's carriers at 300 K", "program": "The DFT code and BoltzTraP2 26.3.1", "known_error": "We have no test on bands as narrow as its holes', whose masses depend strongly on the functional, and whose real carriers often hop as small polarons, while in our tests the electrons' masses of 12 semiconductors were 8% off HSE06's."}, "notes": ["A carrier's mass is the harmonic mean over directions.", "The distance to the next band is the least at one k-point, among the states within 0.1 eV of the edge.", "A density-of-states mass gives the effective density of states at 300 K, and can lie under the conductivity mass where a band isn't parabolic.", "Values are capped at 50 mₑ. A heavier mass is only rough, and the interpolation's noise can make it far too light.", "The remaining notes are on the crystal's structure and ground state.", "A real form can lie above another if it is made at high pressure or temperature. DFT can also misrank two forms, as r²SCAN puts rutile above anatase, and hcp Co above bcc.", "The gap in r²SCAN is typically 20 to 30% too narrow, by our tests."], "caution": "The crystal's structure or ground state is in some doubt; see the notes after the results.", "values": {"electron_mass_mₑ": 0.5, "electron_masses_by_direction_mₑ": {"at 12° from c": 0.48, "along b": 0.5, "at 12° from the normal to the bc plane": 0.51}, "electron_density_of_states_mass_mₑ": 0.49, "effective_density_of_conduction_states_at_300_K_per_cm3": 8.6e+18, "conduction_bottom_at": "Γ", "distance_to_the_next_conduction_band_eV": 1.3, "hole_mass_mₑ": 27, "hole_masses_by_direction_mₑ": {"at 3° from a": 17, "along b": 26, "at 3° from the normal to the ab plane": "over 50"}, "hole_density_of_states_mass_mₑ": 17, "effective_density_of_valence_states_at_300_K_per_cm3": 1.8e+21, "valence_top_at": "Γ", "distance_to_the_next_valence_band_eV": 0.0}, "structure": {"cell": {"a": 5.513, "b": 5.812, "c": 7.211, "beta": 101.35}, "sites": [["Cs", "2e", 0.4881, 0.25, 0.286], ["H", "2a", 0, 0, 0], ["S", "2e", 0.0462, 0.25, 0.7615], ["O", "2e", 0.183, 0.25, 0.61], ["O", "2e", 0.7781, 0.25, 0.7048], ["O", "4f", 0.1269, 0.0406, 0.8862]], "relaxed_in": "r²SCAN", "starting_structure": "a calculated one from the Materials Project"}, "ground_state": {"method": "r²SCAN", "program": "dft", "energy_above_hull_meV_per_atom": 11, "magnetic_order": "none"}, "notes_on_the_results": {"notes": ["Holes, whose edge lies at Γ: 16.8 mₑ at 3° from a, 26.4 along b and 67 at 3° from the normal to the ab plane, with a harmonic mean of 26.7. Their density-of-states mass, with all bands and valleys, is 17.0 mₑ. At the edge's own wavevector, the next band lies 0.14 eV lower. Among the states within 0.1 eV of the edge, that vertical distance falls to zero.", "The remaining notes are on the crystal's structure and ground state.", "The crystal lies 11 meV per atom above another structure of this formula, one from the Materials Project in space group P2_1/c."]}, "run_times": {"this_property": ["r²SCAN single point with band energies, 5 runs (14 atoms, 40 k-points): from 6 s (bands at 168 k-points) to 13 s (bands at 320 k-points) on 16 vCPUs (AMD EPYC), summing to 45 s.", "r²SCAN single point with band energies (14 atoms, 40 k-points, bands at 5 k-points): 10 s on 4 vCPUs (AMD EPYC).", "BoltzTraP2, band interpolation and Boltzmann transport (14 atoms, 6 bands, 354 irreducible k-points): 19 s on 4 vCPUs (AMD EPYC).", "Together these used 14 vCPU-minutes."]}}